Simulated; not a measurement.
{"formula": "Mg(NH3)2Cl2", "space_group": "C2/m", "property": "point defect", "of": {"defect": "N on Cl's site"}, "method": {"name": "r²SCAN+rVV10 supercell at one k-point, searched from several starting structures in PBEsol, corrected for its size, and set against HSE06's band edges", "program": "VASP 6.6.1, with our DFT code for the band edges and the permittivity, and pydefect 0.10.1 for the correction"}, "notes": ["Charges from +2 to −2 were calculated, in a supercell of 88 atoms whose images lie 10.9 Å apart. There, at one mean-value k-point, away from Γ, VASP relaxed 15 defect structures with PBEsol, and then, with r²SCAN+rVV10, the best at each charge that the defect held. A relaxation stops, often at its first step in the second functional, once it is predicted to gain under 4 meV more in the first or 8 meV in the second, and that gain is counted. One that runs out of steps may have up to 50 meV left. The size correction (after Kumagai and Oba) uses a static permittivity of 4.0 to 5.5 by axis.", "The remaining notes are on the crystal's structure and ground state.", "The gap in r²SCAN+rVV10 is typically 20 to 30% too narrow, by our tests."], "caution": "Some of these results are doubtful; see the notes after them.", "values": {"stable_charges": null, "transition_levels": null}, "structure": {"cell": {"a": 8.066, "b": 8.049, "c": 3.724, "beta": 90.97}, "sites": [["Mg", "2a", 0, 0, 0], ["N", "4i", 0.2654, 0, 0.0079], ["H", "4i", 0.316, 0, 0.7599], ["H", "8j", 0.1851, 0.3989, 0.8645], ["Cl", "4h", 0, 0.2162, 0.5]], "relaxed_in": "r²SCAN+rVV10", "starting_structure": "a calculated one from the Materials Project"}, "ground_state": {"method": "r²SCAN+rVV10", "program": "our DFT code", "energy_above_hull_meV_per_atom": 0, "magnetic_order": "none"}, "notes_on_the_results": {"notes": ["The perfect crystal gains by a distortion that a defect or a carrier set off in another calculation, so it is probably unstable at 0 K, and these numbers are for the undistorted form.", "The band edges are HSE06's, by our DFT code, 6.4 eV apart. Aligned by the mean electrostatic potential, HSE06's valence-band top lies 0.62 eV below r²SCAN+rVV10's, and its conduction-band bottom 0.26 eV above r²SCAN+rVV10's, whose gap is 5.49 eV with the supercell's settings. Unless it is said below, a deep level stays put while those edges move, so its depth changes by that edge's shift.", "The defect's levels aren't settled, since at a charge of −1 a run didn't finish or didn't settle, and at a charge of +2 the whole cell rearranged. Started from the same rearrangement, the perfect supercell gains nothing that matters in PBEsol, so the rearrangement is the defect's own, and reaches too far for this cell.", "The study goes on without counting those runs of the defect, so none of the numbers below is settled. That leaves no calculated state at a charge of +2, though one there may be stable. It may lie far lower, so any formation energy below may be far too high, and any charge beyond those that were calculated is a guess. As the Fermi level rises through the gap, the defect's charge goes from +1 to −1, then −2. (+1/−1) isn't settled: it comes out 2.21 eV above the valence-band top and 4.16 eV below the conduction-band bottom, but would move towards the trapped hole's level by as much as that one is too deep, divided by its change of charge. The crossing (+1/−2) doesn't depend on that, and lies 3.04 eV above the valence-band top. (−1/−2) lies 4.70 eV above the valence-band top and 1.68 eV below the conduction-band bottom: its hole traps itself on a single N (one with 2 H and 1 Mg neighbours). That comes from the closed shell's own orbital, counted from the band edge, which avoids the self-interaction that spreads such a carrier. This level moves with that edge, so HSE06's shift is no part of its depth.", "At a charge of −2, it has 2 H at 1.03 Å and 2 Mg at 2.08 Å, where Cl had 4 H at 2.48 to 2.90 Å and 2 Mg at 2.55 Å (of which 2 H are now 3.14 Å away), and lies 0.3 Å off the site, and 2 H atoms have moved 1.8 Å towards the defect's site. At a charge of +1, with one unpaired electron and 83% of the atoms' spin on one N, it has 1 Cl at 1.70 Å and 2 Mg at 2.11 Å, where Cl had 4 H at 2.48 to 2.90 Å and 2 Mg at 2.55 Å (of which 4 H are now 4.06 to 5.11 Å away), and lies 2.0 Å off the site. At a charge of −1 the defect has the trapped hole. 88% of its orbital is on one N. The N's 2 bonds to H, of 1.02 Å, hardly change, and its bond to Mg, of 2.02 Å, lengthens by 0.09 Å. The N moves 0.32 Å relative to those neighbours.", "Formation energy, not settled: 3.36 eV with the Fermi level in mid-gap (2.13 eV at the valence-band top and −1.50 eV at the conduction-band bottom), with chemical potentials, counted from the elements at 0 K, of −1.03 eV for N and −2.85 eV for Cl, in equilibrium with N₂ gas at 1000 K and 1 bar, solid MgCl₂ from the Materials Project and solid MgNH from our own calculations. By these energies the crystal can't form from Cl₂, H₂ and N₂ at 1000 K and 1 bar (−1.20 eV for Cl, −0.71 eV for H and −1.03 eV for N), so the growth that needs the least of those gases is taken, whether or not it is the best. Under the conditions that favour it least, it costs 0.93 eV more. Where the energy is below zero, the defect would form until it had moved the Fermi level.", "At a charge of −1 the defect can capture an electron from the conduction-band bottom, which frees 1.68 eV. Its luminescence isn't settled, since its levels aren't, so these numbers are only for information. The atoms then move, by 4.2 amu^½ Å in mass-weighted distance, and give 1.06 eV to phonons, so the emission peaks at 0.61 eV. Of that relaxation, 0.37 eV is the correction for the cell's size, mostly for the ions' polarisation beyond it. The motion and its forces are only those within the cell. By the forces that set off that motion, the phonons' mean energy is 61 meV, and so the Huang–Rhys factor is 17. That makes the band 0.60 eV wide at half its height in the cold, and 0.66 eV at 300 K. The two states' parabolas cross 0.09 eV up, which is the classical barrier to capture without light. Any error in HSE06's gap passes into these energies.", "At a charge of +2 and −2 at least one starting structure didn't settle, or rearranged the whole cell, and is left out.", "These further numbers aren't settled. A state at a charge of +2 isn't counted, since the whole cell rearranged. If it is counted, then by r²SCAN+rVV10's own states, at +2, +1, 0 and −2, without the trapped one, (+2/+1) lies 1.22 eV above the valence-band top.", "At a charge of +1 it has moved so far that it is really an interstitial beside a vacancy. Only the nearest neighbours are listed, so longer bonds may be left out.", "The remaining notes are on the crystal's structure and ground state.", "The crystal's relaxation began in space group C2 with 11 atoms in the primitive cell, and ended within 0.03 Å of the higher symmetry of space group C2/m."], "on_the_method": {"known_error": "This sort of defect wasn't checked systematically, but donors' levels deeper than 0.1 eV were 0.4 eV from measured ones on average, and anion vacancies' 0.6 eV; formation energies were 0.5 eV off for Schottky and Frenkel pairs, nearly all in halides, and a like calculation of neutral oxygen vacancies was 0.8 eV off."}}, "run_times": {"this_property": ["Our DFT code, r²SCAN single point, 2 runs (11 atoms): 6 s (72 k-points) and 12 s (320 k-points) on 4 vCPUs (Intel Xeon).", "Our DFT code, r²SCAN single point with band energies, 3 runs (11 atoms): from 7 s (72 k-points, bands at 5 k-points) to 11 s (72 k-points, bands at 151 k-points) on 4 vCPUs (Intel Xeon), summing to 27 s.", "Our DFT code, HSE06 single point (11 atoms, 54 k-points): 15 s on 16 vCPUs (Intel Xeon).", "Our DFT code, r²SCAN DFPT Γ-point phonons, permittivity and Born charges with their ground state (11 atoms, 72 k-points, further k-points of its own for the field's response): 19 s on 16 vCPUs (Intel Xeon).", "pydefect, finite-size charge corrections, 27 runs: 2 to 4 s each on 4 vCPUs, summing to 71 s.", "Its runs, timed or not, include those on the perfect crystal, and any on an element, but not those behind its hull of competing phases."]}}